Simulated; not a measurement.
{"formula": "TiVF6", "space_group": "Fm-3m", "property": "surface energy and band edges", "of": {"face": "(1 1 0)", "termination": "2 F, with TiVF2 at 1.34 Å beneath it as cut"}, "method": {"name": "r²SCAN+U (U = 1.4 eV on Ti and 1 eV on V) on a slab, with HSE06 for the band edges that are marked so", "program": "dft", "known_error": "Magnets with a gap are untested, and on ten faces of other crystals ionisation energies were on average 0.8 eV too low in r²SCAN and 0.4 eV off in HSE06, and up to 1.7 and 1.1 too low. No slab in those tests had a U."}, "notes": ["The slab was started in the crystal's magnetic order, and no other was tried at the face.", "The band edges are the crystal's own, and leave out the face's states in the gap.", "The moments are sizes, for each element's outermost atoms, however deep those lie. Each is within a sphere whose radius is about 0.4 of its atom's shortest bond, so a change in that bond at the face changes the value by that alone.", "The cut parts a slightly buckled plane of atoms, and a face that ends in the whole plane can have very different values.", "The cut breaks 9.2 V–F (2.03 Å) bonds per nm², for the two new faces together.", "With a U, the d or f electrons at a face may have several states, and no other was sought.", "The slab is bare and stoichiometric. A learned potential (PET-OMat) chose its cut and starting positions, from which r²SCAN+U relaxed it, with its middle held. A reconstruction may have been missed.", "The remaining notes are on the crystal's structure and ground state.", "In our tests on five chlorides and bromides, the gap in r²SCAN with a U was up to 1.5 eV too narrow. We have tested no fluoride, whose gap may be several eV too narrow.", "r²SCAN+U can choose the wrong magnetic order, or give one to a crystal that really has none."], "caution": "The crystal's structure or ground state is in some doubt; see the notes after the results.", "structure": {"cell": {"a": 7.827}, "sites": [["Ti", "4a", 0, 0, 0], ["V", "4b", 0.5, 0.5, 0.5], ["F", "24e", 0.2411, 0, 0]], "relaxed_in": "r²SCAN+U (U = 1.4 eV on Ti and 1 eV on V)", "starting_structure": "a guess, made by putting other elements into another crystal's structure, and relaxing or resizing it with learned potentials", "slab": {"atoms": 48, "thickness_A": 16.6, "surface_cell": {"a": 5.53, "b": 7.83, "gamma": 90.0}}}, "values": {"surface_energy_J_per_m2": 0.81, "ionisation_energy_eV": 5.43, "electron_affinity_eV": 4.7, "ionisation_energy_hse06_eV": 5.9, "electron_affinity_hse06_eV": 4.54, "gap_at_face_eV": 0.6, "filled_surface_states_above_valence_top_eV": 0.13, "tensile_surface_stress_averaged_over_directions_N_per_m": -0.2, "outer_atoms_move_out_from_slab_middle_A": {"F": -0.03}, "moment_within_spheres_of_topmost_atoms_μB": {"V": 2.14}, "their_moment_within_spheres_in_the_crystal_μB": {"V": 2.09}}, "ground_state": {"method": "r²SCAN+U", "program": "dft", "energy_above_hull_meV_per_atom": 0, "magnetic_order": "ferromagnetic", "kind_of_order_is_decided_in_this_method": false}, "notes_on_the_results": {"notes": ["The remaining notes are on the crystal's structure and ground state.", "The magnetic order is undecided, since the lowest states are too close to rank with confidence."]}, "run_times": {"this_property": ["The learned potential PET-OMat, first guess at the structure, which DFT may not use (8 atoms): 11 s on 4 vCPUs (AMD EPYC).", "The learned potential PET-OMat, screening and relaxations of candidate slabs, 3 runs (at most 96 atoms): from 2.3 min (1 face) to 8.6 min (8 faces) on 16 vCPUs (AMD EPYC), summing to 13 min.", "r²SCAN+U relaxation in a fixed cell, 6 runs (spin-polarised, cell with vacuum): from 11 s (24 atoms, 16 k-points, 4 steps) to 2.0 min (72 atoms, 9 k-points, 7 steps) on 16 vCPUs (AMD EPYC), summing to 5.7 min.", "r²SCAN+U single point, 7 runs (spin-polarised, cell with vacuum): from 17 s (24 atoms, 36 k-points) to 1.7 min (72 atoms, 16 k-points) on 16 vCPUs (AMD EPYC), summing to 5.2 min.", "r²SCAN+U single point, 5 runs (spin-polarised): from 18 s (8 atoms, 320 k-points) to 60 s (32 atoms, 9 k-points, cell with vacuum) on 4 vCPUs (AMD EPYC), summing to 2.7 min.", "r²SCAN+U single point with band energies, 3 runs (spin-polarised, cell with vacuum): from 48 s (40 atoms, 36 k-points, bands at 17 k-points) to 2.8 min (48 atoms, 24 k-points, bands at 22 k-points) on 16 vCPUs, summing to 6.2 min.", "r²SCAN+U single point with band energies, 2 runs (8 atoms, bands at 1 k-point, spin-polarised): 8 s (4×4×4 k-mesh) and 10 s (6×6×6 k-mesh) on 4 vCPUs (AMD EPYC).", "HSE06 single point (8 atoms, 4×4×4 k-mesh, spin-polarised): 11 s on 16 vCPUs (AMD EPYC).", "HSE06 single point, 3 runs (9 k-points, spin-polarised, cell with vacuum): from 68 s (24 atoms) to 5.1 min (48 atoms) on 16 vCPUs (AMD EPYC), summing to 8.3 min.", "Together these used 11 vCPU-hours.", "These runs were for 3 cuts of its faces together."]}}